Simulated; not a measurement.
{"formula": "Ag3InGa2Se6", "space_group": "I-4", "property": "surface energy and band edges", "of": {"face": "(1 0 5)", "terminations": ["Se, with Ga at 0.14 Å, Se at 0.28 Å and InSe at 0.50 Å beneath it as cut", "Ag, with Se at 0.11 Å beneath it as cut"]}, "method": {"name": "r²SCAN+rVV10 on a slab, with HSE06 for the band edges that are marked so", "program": "dft", "known_error": "In our tests on ten faces, ionisation energies were on average 0.4 eV off in HSE06 and 0.8 in r²SCAN, and up to 1.1 and 1.7 too low (MgO), and seven faces' affinities 0.3 and 0.4 eV off on average, and up to 0.9 and 1.2; the surface energy is untested."}, "notes": ["The cut breaks 5.1 Ag–Se (2.62 to 2.65 Å), 2.9 Ga–Se (2.41 to 2.42 Å) and 0.7 In–Se (2.59 Å) bonds per nm², for the two new faces together.", "The slab's two sides differ, so its energy and stress are their means, and any pair of numbers is in the order of the terminations.", "The slab is bare and stoichiometric. A learned potential (PET-OMat) chose its cut and starting positions, from which r²SCAN+rVV10 relaxed it, with its middle held. A reconstruction may have been missed.", "The remaining notes are on the crystal's structure and ground state.", "r²SCAN+rVV10 puts Cu's and Ag's filled d levels too high, so such a compound's gap is typically 0.6 to 1.1 eV too narrow, and can close."], "caution": "Some of these results are doubtful; see the notes after them.", "structure": {"cell": {"a": 6.027, "c": 33.686}, "sites": [["Ag", "2a", 0, 0, 0], ["Ag", "2c", 0, 0.5, 0.25], ["Ag", "4e", 0, 0, 0.3364], ["Ag", "4f", 0, 0.5, 0.5798], ["In", "4e", 0, 0, 0.166], ["Ga", "2b", 0, 0, 0.5], ["Ga", "2d", 0, 0.5, 0.75], ["Ga", "4f", 0, 0.5, 0.0804], ["Se", "8g", 0.2189, 0.2512, 0.46], ["Se", "8g", 0.229, 0.2606, 0.1204], ["Se", "8g", 0.2341, 0.2666, 0.7904]], "relaxed_in": "r²SCAN+rVV10", "starting_structure": "a calculated one from the Materials Project", "slab": {"atoms": 120, "thickness_A": 22.5, "surface_cell": {"a": 6.03, "b": 22.8, "gamma": 97.6}}}, "values": {"mean_surface_energy_J_per_m2": 0.5, "ionisation_energy_eV": [5.67, 5.61], "electron_affinity_eV": [4.99, 4.93], "ionisation_energy_hse06_eV": [6.02, 5.95], "electron_affinity_hse06_eV": [4.75, 4.69], "mean_tensile_surface_stress_averaged_over_directions_N_per_m": 0.3, "outer_atoms_move_out_from_slab_middle_A": [{"Se": -0.2}, {"Ag": -0.84}]}, "ground_state": {"method": "r²SCAN+rVV10", "program": "dft", "energy_above_hull_meV_per_atom": 1, "magnetic_order": "none"}, "notes_on_the_results": {"notes": ["Relaxing moves Ag atoms by up to 1.3 Å, so the values are of a face that has rearranged, and may no longer end as it was cut.", "Another cut of this face gives 0.5 J/m², as the mean of its two sides."]}, "run_times": {"this_property": ["The learned potential PET-OMat, first guess at the structure, which DFT may not use (24 atoms): 14 s on 4 vCPUs (AMD EPYC).", "The learned potential PET-OMat, screening and relaxations of candidate slabs, 4 runs: from 55 s (at most 128 atoms, 1 face) to 6.1 min (at most 128 atoms, 12 faces) on 16 vCPUs, summing to 12 min.", "r²SCAN+rVV10 single point, 18 runs (cell with vacuum): from 24 s (48 atoms, 3 k-points) to 11 min (120 atoms, 10 k-points) on 16 vCPUs, summing to 74 min.", "r²SCAN+rVV10 single point, 4 runs: from 1.8 min (24 atoms, 64 k-points) to 6.2 min (48 atoms, 10 k-points, cell with vacuum) on 4 vCPUs, summing to 15 min.", "r²SCAN+rVV10 single point (48 atoms, 10 k-points, cell with vacuum): 5 s on one H100 GPU.", "r²SCAN+rVV10 relaxation in a fixed cell (48 atoms, 8 k-points, cell with vacuum, 5 steps): 90 s on 16 vCPUs (AMD EPYC).", "r²SCAN+rVV10 relaxation in a fixed cell (48 atoms, 8 k-points, cell with vacuum, 5 steps): 6 s on one H100 GPU.", "r²SCAN+rVV10 relaxation in a fixed cell, 8 runs (cell with vacuum): from 3.3 min (72 atoms, 6 k-points, 6 steps) to 14 min (120 atoms, 6 k-points, 6 steps) on 16 vCPUs (Intel Xeon), summing to 59 min.", "r²SCAN+rVV10 single point with band energies, 6 runs: from 38 s (24 atoms, 49 k-points, bands at 1 k-point) to 21 min (120 atoms, 8 k-points, bands at 17 k-points, cell with vacuum) on 16 vCPUs (Intel Xeon), summing to 60 min.", "r²SCAN+rVV10 single point with band energies (24 atoms, 25 k-points, bands at 1 k-point): 45 s on 4 vCPUs (Intel Xeon).", "HSE06 single point (24 atoms, 25 k-points): 70 s on 32 vCPUs (Intel Xeon).", "HSE06 single point, 5 runs (cell with vacuum): from 4.0 min (72 atoms, 2 k-points) to 12 min (72 atoms, 3 k-points) on 16 vCPUs (Intel Xeon), summing to 32 min.", "Together these used 65 vCPU-hours and 11 s of an H100.", "These runs were for 5 cuts of its faces together."]}}